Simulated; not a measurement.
{"formula": "NiRuRh6", "space_group": "P4/mmm", "property": "relaxed structure and formation energy", "method": {"name": "r²SCAN", "program": "dft", "known_error": "On magnetic metals in our tests, it missed measured formation enthalpies by 0.08 eV per atom and volumes by 2% on average. Its competing phases and elements may have used any of our builds. Put on one zero, their energies agreed within 0.13 meV per atom in nine of ten, but about one magnetic run in fifty ended in another state."}, "notes": ["A learned potential took the relaxation's first steps, and DFT finished it. No distortion of lower symmetry was looked for, except any that an order of spins or orbitals brings, so the crystal may be unstable against one.", "The hull is built from a list of measured and predicted phases of these elements, in the same method. Most of those were relaxed by a learned potential and then loosely by DFT, which in a few left the potential's cell as it was.", "In our tests the cohesive energies of 22 transition metals missed by 0.4 eV per atom on average, and a compound carries its elements' errors in proportion.", "The states at the Fermi level are averaged over about 0.1 eV.", "A label such as Rh1 counts that element's sites, in the structure's order.", "The formation energy is relative to ferromagnetic fcc Ni, hcp Ru and fcc Rh.", "Our list of phases has no other structure of this formula, so none was compared.", "r²SCAN can give a metal moments that are too large, or that the real one lacks, and can choose the wrong order."], "values": {"formation_energy_eV_per_atom": 0.021, "energy_above_hull_meV_per_atom": 24, "cohesive_energy_eV_per_atom": 5.43, "band_gap_eV": 0.0, "states_at_fermi_level_per_eV_per_atom": 1.04, "unenhanced_sommerfeld_coefficient_mJ_per_K2_per_mol_of_atoms": 2.46, "density_g_per_cm3": 12.07, "volume_Å3_per_atom": 13.37, "magnetic_order": "antiferromagnetic", "kind_of_order_is_decided_in_this_method": true, "net_moment_μB_per_formula_unit": 0.0, "dimensions_of_bonding": 3, "is_polar": false, "nearest_neighbours_Å": {"Ni–Rh": 2.66, "Rh–Rh": 2.66, "Ru–Rh": 2.66}, "neighbours": {"Ni": "12 Rh at 2.66 Å [cuboctahedron]", "Ru": "12 Rh at 2.66 Å [cuboctahedron]", "Rh1": "4 Ni at 2.66 Å and 8 Rh at 2.66 Å [cuboctahedron]", "Rh2": "4 Ru at 2.66 Å and 8 Rh at 2.66 Å [cuboctahedron]", "Rh3": "8 Rh at 2.66 Å, 2 Ni at 2.66 Å and 2 Ru at 2.66 Å [cuboctahedron]"}, "shortest_distances_of_other_pairs_Å": {"Ni–Ni": 3.77, "Ru–Ru": 3.77, "Ni–Ru": 3.77}, "lowest_mixture_of_other_formulas": [{"formula": "RuRh8", "space_group": "I4/mmm", "share_of_atoms": 0.763, "formation_energy_eV_per_atom": -0.002, "structure_is_from": "Alexandria"}, {"formula": "Ni4Rh", "space_group": "I4/m", "share_of_atoms": 0.156, "formation_energy_eV_per_atom": -0.002, "structure_is_from": "Alexandria"}, {"formula": "RuRh", "space_group": "P-3m1", "share_of_atoms": 0.08, "formation_energy_eV_per_atom": -0.008, "structure_is_from": "Alexandria"}], "energy_above_that_mixture_meV_per_atom": 24}, "structure": {"cell": {"a": 3.765, "c": 7.544}, "sites": [["Ni", "1a", 0, 0, 0], ["Ru", "1b", 0, 0, 0.5], ["Rh", "1c", 0.5, 0.5, 0], ["Rh", "1d", 0.5, 0.5, 0.5], ["Rh", "4i", 0, 0.5, 0.25]], "relaxed_in": "r²SCAN", "before_relaxation": {"source": "a calculated one from the Alexandria database", "space_group": "P4/mmm", "cell": {"a": 3.808, "c": 7.634}, "sites": [["Ni", "1a", 0, 0, 0], ["Ru", "1b", 0, 0, 0.5], ["Rh", "1c", 0.5, 0.5, 0], ["Rh", "1d", 0.5, 0.5, 0.5], ["Rh", "4i", 0, 0.5, 0.2501]]}}, "run_times": {"relaxation_and_ground_state": ["The learned potential PET-OMat, first guess at the structure, which DFT may not use (8 atoms): 8 s on 4 vCPUs (AMD EPYC).", "r²SCAN single point, 12 runs: from 7 s (8 atoms, 294 k-points, light settings) to 43 s (8 atoms, 800 k-points, spin-polarised) on 4 vCPUs (AMD EPYC), summing to 4.2 min.", "r²SCAN single point, 8 runs (spin-polarised): from 16 s (16 atoms, 150 k-points, light settings) to 48 s (32 atoms, 144 k-points, light settings) on 16 vCPUs (AMD EPYC), summing to 3.6 min.", "r²SCAN relaxation, 3 runs (spin-polarised): from 12 s (8 atoms, 384 k-points, 5 steps) to 42 s (16 atoms, 400 k-points, 4 steps) on 16 vCPUs (AMD EPYC), summing to 88 s.", "r²SCAN single point with band energies (16 atoms, 400 k-points, bands at 206 k-points, spin-polarised): 59 s on 16 vCPUs (AMD EPYC).", "Together these used 1.9 vCPU-hours."]}}